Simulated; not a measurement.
{"formula": "Li2GeO3", "space_group": "Cmc2_1", "property": "point defect", "of": {"defect": "Cr on Li's site"}, "method": {"name": "HSE06 supercell at one k-point, with the atoms held where r²SCAN left them after a search in PBEsol, and corrected for its size", "program": "VASP 6.6.1, with our DFT code for the band gap and the permittivities, and pydefect 0.10.1 for the correction", "known_error": "Twelve levels of V to Ni in five semiconductors, none an oxide or halide, lay 0.2 eV too near the valence band on average and up to 0.75."}, "notes": ["Charges from +5 to −1 were calculated, in a supercell of 72 atoms whose images lie 9.6 Å apart. There, at one mean-value k-point, away from Γ, VASP relaxed 44 defect structures with PBEsol, and then, with r²SCAN, the best at each charge that the defect held. A relaxation stops, often at its first step in the second functional, once it is predicted to gain under 4 meV more in the first or 8 meV in the second, and that gain is counted. One that runs out of steps may have up to 50 meV left. The size correction (after Kumagai and Oba) uses a static permittivity of 5.8 to 7.5 by axis.", "Only the nearest neighbours are listed, so longer bonds may be left out.", "The remaining notes are on the crystal's structure and ground state.", "The gap in r²SCAN is typically 20 to 30% too narrow, by our tests."], "caution": "Some of these results are doubtful; see the notes after them.", "values": {"host_band_gap_eV": 5.67, "stable_charges": [3, 2, 1, -1], "transition_levels": [{"charges": "+3/+2", "above_valence_band_eV": 0.16, "below_conduction_band_eV": 5.51}, {"charges": "+2/+1", "above_valence_band_eV": 2.47, "below_conduction_band_eV": 3.2}, {"charges": "+1/-1", "above_valence_band_eV": 4.51, "below_conduction_band_eV": 1.16}]}, "structure": {"cell": {"a": 9.583, "b": 5.449, "c": 4.852}, "sites": [["Li", "8b", 0.1755, 0.158, 0], ["Ge", "4a", 0, 0.3209, 0.4912], ["O", "4a", 0, 0.3655, 0.8621], ["O", "8b", 0.1532, 0.1813, 0.3974]], "relaxed_in": "r²SCAN", "starting_structure": "a measured one from the Crystallography Open Database"}, "ground_state": {"method": "r²SCAN", "program": "our DFT code", "energy_above_hull_meV_per_atom": 5, "magnetic_order": "none"}, "notes_on_the_results": {"notes": ["VASP then ran HSE06 on seven of the defect's structures and on the perfect cell, with the atoms held. Those are the states that were stable in r²SCAN or might become so, with any other spin that lay lowest in PBEsol but that neither of the two could hold, and the hybrid hasn't tested any other charge. The valence-band top is the perfect cell's highest level, moved by r²SCAN's step from its k-point to the true top, and the gap of 5.7 eV is HSE06's by our DFT code.", "As the Fermi level rises through the gap, the defect's charge goes from +3 to +2, then +1, then −1. (+3/+2) lies 0.16 eV above the valence-band top and 5.51 eV below the conduction-band bottom. (+2/+1) lies 2.47 eV above the valence-band top and 3.20 eV below the conduction-band bottom. (+1/−1) lies 4.51 eV above the valence-band top and 1.16 eV below the conduction-band bottom. It takes more than one electron at once (negative U), and there the charge 0 lies 0.58 eV higher.", "Counting from the valence-band top, the study from r²SCAN's energies, in the same gap, has (+3/+2) at 0.54 eV; (+2/+1) at 2.77 eV; (+1/−1) at 4.43 eV.", "At a charge of +3, with two unpaired electrons and 93% of the atoms' spin on one Cr, it has 5 O at 1.78 to 2.12 Å, where Li had 4 O at 1.93 to 2.13 Å, and lies 0.3 Å off the site. At a charge of +2, with three unpaired electrons and 97% of the atoms' spin on one Cr, it has 5 O at 1.87 to 2.08 Å, where Li had 4 O at 1.93 to 2.13 Å, and lies 0.4 Å off the site. At a charge of +1, with four unpaired electrons and 98% of the atoms' spin on one Cr, it has 5 O at 1.99 to 2.31 Å, where Li had 4 O at 1.93 to 2.13 Å, and lies 0.3 Å off the site. At a charge of −1, with four unpaired electrons and 97% of the atoms' spin on one Cr, it has 5 O at 2.01 to 2.11 Å, where Li had 4 O at 1.93 to 2.13 Å, and lies 0.4 Å off the site, and one O atom has moved 1.1 Å towards the defect's site.", "In HSE06 some of the charge is in a band at a charge of +4, so that state is left out.", "At a charge of +3 at least one starting structure didn't settle, or rearranged the whole cell, and is left out. Where Cr has a partly filled d or f shell, its levels are less sure, since its structures and spins come from semilocal functionals, and a hybrid too can misplace such a shell. That near the valence-band top, and at so high a charge, (+3/+2) may not lie in the gap at all, given the error of the correction for the cell's size.", "These further numbers aren't settled. A state at a charge of +5 isn't counted, since a carrier is held only weakly or loosely, and a distortion that wasn't calculated might trap it. If it is counted, then by HSE06's own states, at +5, +4, +3, +2, +1, 0 and −1, the uncounted state at a charge of +5 misses being stable by 1.92 eV. The energy of so spread a hole depends on the cell. At its one k-point, the perfect crystal's highest filled level lies 0.04 eV below the valence-band top, and the hole gains up to 0.17 eV by exchange with itself.", "In the study in r²SCAN, the last hole at a charge of +3 is bound hardly more deeply, if at all, than one that traps itself in the perfect crystal, which gains 0.90 eV with its self-interaction avoided. So it may belong or pass to the host, and that charge may not be stable. HSE06 often makes so wide a gap too narrow, by a few tenths of an eV or, in the widest, by over 2 eV, so levels may lie further from one edge or both than is given, and one just inside the true gap may be missed.", "The remaining notes are on the crystal's structure and ground state.", "The crystal lies 5 meV per atom above another structure of this formula, one built by analogy with a form of Li₂SnO₃, in space group C2/c."]}, "run_times": {"this_property": ["Our DFT code, r²SCAN single point (12 atoms, 96 k-points): 5 s on 4 vCPUs (Intel Xeon 6975P-C).", "Our DFT code, HSE06 single point with band energies (12 atoms, 48 k-points, bands at 3 k-points): 31 s on 16 vCPUs (AMD EPYC).", "Our DFT code, r²SCAN single point with band energies (12 atoms, 162 k-points, bands at 4 k-points): 13 s on 4 vCPUs (AMD EPYC).", "Our DFT code, r²SCAN DFPT Γ-point phonons, permittivity and Born charges with their ground state (12 atoms, 96 k-points, further k-points of its own for the field's response): 35 s on 4 vCPUs (AMD EPYC 9R45).", "pydefect, finite-size charge corrections, 50 runs: 2 to 4 s each on 4 vCPUs, summing to 2.0 min.", "Its runs, timed or not, include those on the perfect crystal, and the semilocal search for the defect's structures."]}}